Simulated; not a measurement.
{"formula": "Na3AcBi2S6", "space_group": "C2/m", "property": "electric field gradients and quadrupole couplings", "method": {"name": "r²SCAN+rVV10", "program": "dft", "known_error": "In our tests on 74 crystals, 83 quadrupole couplings of various elements lay typically 10% from the measured ones, and within 25% four times in five, though small ones can be far off."}, "notes": ["The gradients are for atoms at rest. Vzz is the tensor's principal value of largest size. A coupling is the size of eQVzz/h, for the isotope's tabulated quadrupole moment Q (Stone, IAEA, INDC(NDS)-0833, 2021, and for Bi arXiv:2503.19488). A site's number counts its element's sites in the structure's order. The gradients are calculated with harder PAW data than usual, which can change the gradients at elements other than Bi by about a tenth.", "Spin–orbit coupling is left out, which can move the gradients at and beside Bi. In our tests it moved some heavy elements' by next to nothing, and Bi's in Bi₂Se₃ by over half.", "The remaining notes are on the crystal's structure and ground state.", "Without spin–orbit coupling, the gap in r²SCAN+rVV10 of a compound of Pb, Bi or Po can be far wider than the real one, as it is in PbTe and Bi₂Te₃.", "With spin–orbit coupling a gap in r²SCAN+rVV10 is usually too narrow, so it needn't be nearer the real one than the gap without."], "values": {"sites": {"Na1": {"Vzz_1e21_V_per_m2": -0.65, "asymmetry": 0.32, "isotope": "23Na", "quadrupole_coupling_size_MHz": 1.64, "highest_NQR_line_MHz": 0.834}, "Na2": {"Vzz_1e21_V_per_m2": 0.3, "asymmetry": 0.44, "isotope": "23Na", "quadrupole_coupling_size_MHz": 0.762, "highest_NQR_line_MHz": 0.394}, "Bi": {"Vzz_1e21_V_per_m2": 1.15, "asymmetry": 0.51, "Vzz_axis": "at 53° to its shortest bond (to S)", "isotope": "209Bi", "quadrupole_coupling_size_MHz": 11.8, "highest_NQR_line_MHz": 1.92}, "Ac": {"Vzz_1e21_V_per_m2": 10.1, "asymmetry": 0.23}, "S1": {"Vzz_1e21_V_per_m2": -6.54, "asymmetry": 0.03, "isotope": "33S", "quadrupole_coupling_size_MHz": 11.0, "highest_NQR_line_MHz": 5.49}, "S2": {"Vzz_1e21_V_per_m2": -6.78, "asymmetry": 0.11, "isotope": "33S", "quadrupole_coupling_size_MHz": 11.4, "highest_NQR_line_MHz": 5.7}}}, "structure": {"cell": {"a": 7.15, "b": 12.396, "c": 7.082, "beta": 109.65}, "sites": [["Na", "2a", 0, 0, 0], ["Na", "4g", 0, 0.3309, 0], ["Bi", "4h", 0, 0.1669, 0.5], ["Ac", "2d", 0, 0.5, 0.5], ["S", "4i", 0.2352, 0, 0.7451], ["S", "8j", 0.2465, 0.1736, 0.2585]], "relaxed_in": "r²SCAN+rVV10", "starting_structure": "a calculated one from the Alexandria database"}, "ground_state": {"method": "r²SCAN+rVV10", "program": "dft", "energy_above_hull_meV_per_atom": 0, "magnetic_order": "none"}, "notes_on_the_results": {"notes": ["By Löwdin's projections, Bi's p orbital along the axis of Vzz holds 0.71 electrons, and the two across it 0.70 each on average. These counts move charge from anions to cations, so they compare only between sites with like neighbours, and to about 0.03 electron. In our tests an imbalance of under 0.2 electron followed the gradient poorly."]}, "run_times": {"this_property": ["r²SCAN+rVV10 single point with electric field gradients (12 atoms, 135 k-points, 800 eV cutoff): 14 s on 16 vCPUs (AMD EPYC).", "r²SCAN+rVV10 single point (12 atoms, 135 k-points): 10 s on 16 vCPUs (AMD EPYC).", "Together these used 6.4 vCPU-minutes."]}}